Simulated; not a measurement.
{"formula": "CoCr3P6Te2O24", "space_group": "P1", "property": "orbital make-up of the electronic states", "method": {"name": "r²SCAN+U (U = 2.3 eV on Co and 1 eV on Cr), with Löwdin's projections of the states", "program": "our DFT code", "known_error": "In our tests on eleven compounds of Cr to Ni, VASP's U, which acts on other orbitals than our DFT code's, gave the d states 1 to 9 points more of the valence edge, in one made the lowest empty state another band's, and moved the d states' centre up by up to 0.4 eV and the anion's p down by up to 0.6 in the five where those were compared, while another choice of orbitals often changes a share by 10 to 60% of itself."}, "notes": ["Our DFT code projects the states on free atoms' orbitals, made orthogonal by Löwdin's method, and our own script averages over energy, so counts and shares are approximate.", "A shell's centre is the mean energy of the middle 80% of its filled states, over all its element's atoms, and its marks are the means around their 10% and 90% points. Its count includes its share of the bonds, so a formally empty shell has one too.", "What a shell has below the lowest energy that is counted, as in the 2s bands of N, O and F, is left out, so its count can be short.", "Energies are from the valence-band top, and states are counted down to −12 eV, or −17 for Te 5s. A shell may have gaps between its marks, so its centre is a mean and needn't be a level. Weight in a distant band can pull a mark far out, and the centre too.", "The U lowers the filled states of the shell that it acts on and raises the empty ones, so these figures depend on its size.", "The shares of the highest filled and the lowest empty state are means over any states that are degenerate with them. Those within 0.3 eV can differ, since a flatter band nearby can outweigh that state.", "The rest of the states lies in shells that aren't named, such as most elements' outer s, or in no orbital, as between the atoms. Most metals' empty p shells aren't projected on, so their neighbours' counts and shares take in part of that weight.", "These states are calculated without spin–orbit coupling, which would split Te 5p.", "The remaining notes are on the crystal's structure and ground state.", "In our tests on oxides, the gap in r²SCAN with a U missed measured ones by 0.5 eV on average, and was about as often too wide as too narrow.", "With spin–orbit coupling a gap in r²SCAN+U is usually too narrow, so it needn't be nearer the real one than the gap without.", "r²SCAN+U can choose the wrong magnetic order, or give one to a crystal that really has none.", "With a U, an order of the d orbitals can distort a crystal far more than it really does."], "caution": "The crystal's structure or ground state is in some doubt; see the notes after the results.", "values": {"filled_shells": {"Co 3d": {"electrons_per_atom": 7.2, "centre_eV": -2.38, "lower_mark_eV": -5.5, "upper_mark_eV": -0.1}, "Cr 3d": {"electrons_per_atom": 4.0, "centre_eV": -2.57, "lower_mark_eV": -6.5, "upper_mark_eV": -0.5}, "P 3p": {"electrons_per_atom": 1.0, "centre_eV": -5.97, "lower_mark_eV": -7.7, "upper_mark_eV": -2.9}, "Te 5s": {"electrons_per_atom": 1.7, "centre_eV": -10.3, "lower_mark_eV": -13.1, "upper_mark_eV": -3.0}, "Te 5p": {"electrons_per_atom": 2.0, "centre_eV": -5.03, "lower_mark_eV": -9.1, "upper_mark_eV": -0.3}, "O 2p": {"electrons_per_atom": 5.0, "centre_eV": -3.93, "lower_mark_eV": -7.5, "upper_mark_eV": -1.3}}, "shares_within_0.3_eV_of_the_valence_band_top_percent": {"Co 3d": 42, "O 2p": 33, "Te 5p": 18, "Cr 3d": 4, "the rest": 2}, "shares_within_0.3_eV_of_the_conduction_band_bottom_percent": {"Te 5p": 72, "O 2p": 22, "Cr 3d": 3, "the rest": 3}, "shares_of_the_highest_filled_state_percent": {"O 2p": 32, "Te 5p": 30, "Co 3d": 27, "Cr 3d": 7, "P 3p": 1, "the rest": 2}, "shares_of_the_lowest_empty_state_percent": {"Te 5p": 72, "O 2p": 22, "Cr 3d": 2, "the rest": 3}, "other_spins_edge_below_the_valence_band_top_eV": 0.35, "other_spins_edge_above_the_conduction_band_bottom_eV": 0.36, "top_and_bottom_have_opposite_spins": true}, "structure": {"cell": {"a": 8.464, "b": 8.479, "c": 8.695, "alpha": 61.33, "beta": 61.93, "gamma": 60.19}, "sites": [["Co", "1a", 0, 0, 0], ["Cr", "1a", 0.1919, 0.1864, 0.4449], ["Cr", "1a", 0.4892, 0.4775, 0.5472], ["Cr", "1a", 0.7025, 0.684, 0.925], ["P", "1a", 0.0899, 0.7787, 0.7599], ["P", "1a", 0.2989, 0.5774, 0.2546], ["P", "1a", 0.396, 0.0725, 0.7446], ["P", "1a", 0.5767, 0.8731, 0.2458], ["P", "1a", 0.8008, 0.378, 0.7434], ["P", "1a", 0.8624, 0.2955, 0.2571], ["Te", "1a", 0.334, 0.3422, 0.9671], ["Te", "1a", 0.8612, 0.8516, 0.4308], ["O", "1a", 0.0168, 0.288, 0.3045], ["O", "1a", 0.0397, 0.7835, 0.948], ["O", "1a", 0.0883, 0.7421, 0.2496], ["O", "1a", 0.1303, 0.9487, 0.5977], ["O", "1a", 0.2431, 0.0237, 0.9192], ["O", "1a", 0.2857, 0.4049, 0.2496], ["O", "1a", 0.2912, 0.595, 0.7499], ["O", "1a", 0.2996, 0.5555, 0.4375], ["O", "1a", 0.3754, 0.1152, 0.5637], ["O", "1a", 0.3918, 0.265, 0.7474], ["O", "1a", 0.3946, 0.0538, 0.25], ["O", "1a", 0.4502, 0.6422, 0.0865], ["O", "1a", 0.556, 0.7015, 0.414], ["O", "1a", 0.5974, 0.9283, 0.7448], ["O", "1a", 0.6525, 0.3693, 0.6941], ["O", "1a", 0.6533, 0.8427, 0.064], ["O", "1a", 0.6686, 0.3158, 0.4015], ["O", "1a", 0.7316, 0.9222, 0.2598], ["O", "1a", 0.7341, 0.5829, 0.746], ["O", "1a", 0.7989, 0.2322, 0.9331], ["O", "1a", 0.8569, 0.4368, 0.0678], ["O", "1a", 0.9282, 0.0804, 0.2539], ["O", "1a", 0.9494, 0.7272, 0.7448], ["O", "1a", 0.9966, 0.3432, 0.5976]], "relaxed_in": "r²SCAN+U (U = 2.3 eV on Co and 1 eV on Cr)", "starting_structure": "a calculated one from the Materials Project"}, "ground_state": {"method": "r²SCAN+U", "program": "our DFT code", "energy_above_hull_meV_per_atom": 91, "magnetic_order": "ferrimagnetic", "kind_of_order_is_decided_in_this_method": false}, "notes_on_the_results": {"notes": ["The remaining notes are on the crystal's structure and ground state.", "The crystal's relaxation moved far from the starting structure.", "The crystal's relaxation began in space group R3 with 36 atoms in the primitive cell, and didn't keep that symmetry.", "The magnetic order is undecided, since the lowest states are too close to rank with confidence.", "The electrons with a U may settle in several states, and this is the lowest that a search found in this cell.", "The ground state's band edges weren't searched for again with spin–orbit coupling, so its gap with that may be too wide."]}, "run_times": {"this_property": ["Our DFT code, r²SCAN+U single point with density of states (36 atoms, 4×4×4 k-mesh, 8×8×8 k-mesh for the density of states, spin-polarised): 11 min on 16 vCPUs (AMD EPYC)."]}}